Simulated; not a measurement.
{"formula": "Ir3S8", "space_group": "R-3", "property": "vacancy", "of": {"defect": "Ir vacancy", "charge": 0}, "method": {"name": "r²SCAN supercell, relaxed in a fixed cell", "program": "dft", "known_error": "In 25 pure metals the vacancy's energy was 0.3 eV from the measured one on average and up to 1.1 eV off, and five vacancies other than O's in compounds with a gap were 0.2 to 1.1 eV too low; no alloy or metallic compound was checked, and of magnetic compounds only two oxides, whose O vacancies were 0.3 and 0.9 eV too high."}, "notes": ["It is in an antiferromagnetic supercell of 88 atoms that repeats every 11.4 Å.", "In the compound the chemical potential of Ir is at most its element's, and wherever it is lower, the vacancy costs less by as much.", "Only the neutral defect was calculated, though in a crystal with a gap a charged one may cost less.", "The values leave out spin–orbit coupling.", "The remaining notes are on the crystal's structure and ground state.", "The ground state's two gaps alone don't show whether spin–orbit coupling has inverted the bands.", "r²SCAN can choose the wrong magnetic order, or give one to a crystal that really has none."], "caution": "The crystal's structure or ground state is in some doubt; see the notes after the results.", "structure": {"cell": {"a": 7.993, "c": 9.965}, "sites": [["Ir", "9d", 0.5, 0, 0.5], ["S", "6c", 0, 0, 0.129], ["S", "18f", 0.0207, 0.2641, 0.3678]], "relaxed_in": "r²SCAN", "starting_structure": "a calculated one from the Materials Project"}, "values": {"formation_energy_with_its_atom_put_in_its_element_eV": 1.51, "the_same_with_no_atom_moved_eV": 2.37, "element_as": "fcc Ir (space group Fm-3m)", "change_of_net_moment_muB": 1.0}, "ground_state": {"method": "r²SCAN", "program": "dft", "energy_above_hull_meV_per_atom": 0, "magnetic_order": "antiferromagnetic"}, "notes_on_the_results": {"notes": ["Relaxing moves the nearest atoms: 6 S by 0.02 Å outwards on average.", "The crystal's gap in r²SCAN is 0.07 eV, and the vacancy leaves no level deep in it, and no free electrons or holes.", "A learned potential (PET-OMat) gave DFT its first guess, and found no other low minimum by pushing the atoms around this vacancy. Nine further starting structures for DFT had a new bond or two between the vacancy's anions, or one anion moved into the empty site. Those gave no clearly lower form. Also relaxed: the same site from a starting structure with an anion in the empty site, 2.99 eV higher (its largest move is S's 2.14 Å and its shortest new contact is S–S at 1.94 Å); the same site from a starting structure with an anion in the empty site, 3.18 eV higher (its largest move is S's 2.01 Å and its shortest new contact is S–S at 2.08 Å).", "The remaining notes are on the crystal's structure and ground state.", "Learned potentials relaxed some other structures of this formula and put them higher, and DFT didn't calculate them, so one may still be lower.", "In r²SCAN, a gap as narrow as this crystal's is often half the real one, or less."]}, "run_times": {"this_property": ["The learned potential PET-OMat, relaxations of a supercell with a vacancy (87 atoms, 1 defect position): 40 s on 16 vCPUs (Intel Xeon).", "r²SCAN relaxation in a fixed cell, 12 runs (2×2×2 k-mesh, spin-polarised): from 2.0 min (88 atoms, 6 steps) to 8.6 min (87 atoms, 17 steps) on 16 vCPUs (AMD EPYC), summing to 56 min.", "r²SCAN single point, 23 runs (spin-polarised): from 13 s (22 atoms, 128 k-points) to 3.6 min (87 atoms, 32 k-points) on 16 vCPUs (AMD EPYC), summing to 30 min.", "r²SCAN single point (22 atoms, 32 k-points, spin-polarised): 19 s on 4 vCPUs (AMD EPYC).", "Together these used 23 vCPU-hours.", "Its runs, timed or not, include those on the perfect crystal, but not any shared ones behind its element's energy."]}}